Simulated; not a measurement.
{"formula": "FrNa2F3", "space_group": "I4/mmm", "property": "refractive index and optical absorption", "method": {"name": "r²SCAN by independent particles, moved to HSE06's gap, without excitons, local fields, phonons or spin–orbit coupling", "program": "dft", "known_error": "In our tests on 54 crystals with direct gaps over 1.2 eV, it missed the refractive index measured below the gap by 3% on average, while Abbe numbers were about a quarter too high, and absorption near the edge was often only half the measured."}, "notes": ["The onsets rest on HSE06's gap, which is too narrow in such halides, and leave out excitons, which lower a real edge and so take back part of that error. In our tests on five, that gap lay from 1.5 eV under the measured edge of absorption to 0.3 above it.", "The remaining notes are on the crystal's structure and ground state.", "Nearly all the compounds of Fr from which the hull is built are copies of like elements' compounds, so a missing competing phase is likelier than usual.", "The gap of a halide in r²SCAN is typically 25 to 35% too narrow, by our tests.", "With spin–orbit coupling a gap in r²SCAN is usually too narrow, so it needn't be nearer the real one than the gap without."], "caution": "Some of these results are doubtful; see the notes after them.", "values": {"refractive_index_at_long_wavelengths": 1.48, "electronic_permittivity": 2.18, "refractive_index_at_589_nm": 1.49, "refractive_index_at_589_nm_by_polarisation": {"across c": 1.48, "along c": 1.49}, "birefringence_at_long_wavelengths": 0.012, "birefringence_at_589_nm": 0.013, "abbe_number": 77, "onset_of_direct_absorption_at_1_per_μm_eV": 7.53, "onset_above_band_gap_eV": 0.22, "onset_of_direct_absorption_at_10_per_μm_eV": 8.35, "direct_absorption_at_589_nm_per_μm": 0, "efficiency_of_an_ideal_solar_cell_0.5_μm_thick_by_direct_absorption_percent": 0.0}, "structure": {"cell": {"a": 4.334, "c": 11.349}, "sites": [["Fr", "2a", 0, 0, 0], ["Na", "4e", 0, 0, 0.3058], ["F", "2b", 0, 0, 0.5], ["F", "4d", 0, 0.5, 0.25]], "relaxed_in": "r²SCAN", "starting_structure": "a guess, made by putting other elements into another crystal's structure, with its cell estimated from like compounds, by learned potentials and a fit to DFT's volumes"}, "ground_state": {"method": "r²SCAN", "program": "dft", "energy_above_hull_meV_per_atom": 31, "magnetic_order": "none"}, "notes_on_the_results": {"notes": ["Every transition is moved up by 1.15 eV, which makes the least direct gap 7.51 eV, as in HSE06. The band gap in HSE06 is 7.31 eV, and without phonons nothing is absorbed between the two.", "The transition across r²SCAN's least direct gap, at Γ, is allowed: its Kane energy 2|p|²/m is 4.30 eV, as a mean over polarisations (6.4 across c and 0.00 along c). That is summed over the 2 transitions within about 0.03 eV of the lowest.", "Some polarisation reaches 1 per μm at 7.51 eV, and at 7.83 eV all of them do, a spread of 0.31 eV. By axis, it is first reached at 7.51 eV across c and 7.83 eV along c.", "Up to 15 eV, the mean ε₂, smoothed by 0.1 eV, has peaks of 2.1 at 10.5 eV and 3.4 at 14.0 eV.", "Spin–orbit coupling, which is left out, narrows the least direct gap by 0.32 eV, and may move the onsets by as much."]}, "run_times": {"this_property": ["HSE06 single point with band energies (6 atoms, 75 k-points, bands at 4 k-points): 6 s on 16 vCPUs (Intel Xeon).", "r²SCAN single point with independent-particle optics, 2 runs (6 atoms, 147 k-points): 9 s (1 k-point for the optics, 15 empty bands) and 38 s (24 empty bands, k·p interpolation between the k-points) on 4 vCPUs (Intel Xeon).", "Together these used 4.7 vCPU-minutes."]}}